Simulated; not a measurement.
{"formula": "MgGa4O7", "space_group": "C2/c", "property": "point defect", "of": {"defect": "interstitial Mg"}, "method": {"name": "HSE06 supercell at one k-point, with the atoms held where r²SCAN left them after a search in PBEsol, and corrected for its size", "program": "VASP 6.6.1, with our DFT code for the band gap and the permittivities, and pydefect 0.10.1 for the correction"}, "notes": ["Charges from +2 to 0 were calculated, in a supercell of 96 atoms whose images lie 10.4 Å apart. There, at one mean-value k-point, away from Γ, VASP relaxed six defect structures with PBEsol, and then, with r²SCAN, the best at each charge that the defect held. A relaxation stops, often at its first step in the second functional, once it is predicted to gain under 4 meV more in the first or 8 meV in the second, and that gain is counted. One that runs out of steps may have up to 50 meV left. The size correction (after Kumagai and Oba) uses a static permittivity of 6 to 26 by axis.", "Only its likeliest places were calculated, so a lower one may have been missed. Only the nearest neighbours are listed, so longer bonds may be left out.", "The remaining notes are on the crystal's structure and ground state.", "The gap in r²SCAN is typically 20 to 30% too narrow, by our tests."], "caution": "Some of these results are doubtful; see the notes after them.", "structure": {"cell": {"a": 12.581, "b": 8.856, "c": 5.471, "beta": 104.97}, "sites": [["Mg", "4e", 0, 0.2194, 0.25], ["Ga", "8f", 0.1212, 0.4359, 0.7133], ["Ga", "8f", 0.1465, 0.0836, 0.8319], ["O", "4e", 0, 0.4541, 0.25], ["O", "8f", 0.1014, 0.2414, 0.6141], ["O", "8f", 0.1053, 0.0849, 0.1302], ["O", "8f", 0.1994, 0.4364, 0.0553]], "relaxed_in": "r²SCAN", "starting_structure": "a guess, made by putting other elements into another crystal's structure, and relaxing or resizing it with learned potentials"}, "values": {"host_band_gap_eV": 4.5, "stable_charges": [2, 1, 0], "further_charges_may_be_stable": true, "transition_levels": [{"charges": "+2/+1", "above_valence_band_eV": 4.35, "below_conduction_band_eV": 0.15, "kind": "shallow donor"}, {"charges": "+1/0", "above_valence_band_eV": 4.47, "below_conduction_band_eV": 0.04, "kind": "shallow donor"}]}, "ground_state": {"method": "r²SCAN", "program": "our DFT code", "energy_above_hull_meV_per_atom": 41, "magnetic_order": "none"}, "notes_on_the_results": {"notes": ["VASP then ran HSE06 on two of the defect's structures and on the perfect cell, with the atoms held. Those are the states that were stable in r²SCAN or might become so, and the hybrid hasn't tested any other charge. The valence-band top is the perfect cell's highest level, moved by r²SCAN's step from its k-point to the true top, and the gap of 4.5 eV is HSE06's by our DFT code.", "As the Fermi level rises through the gap, the defect's charge goes from +2 to +1, then 0. (+2/+1) is shallow: no deeper state of its electron was found, and a hydrogen-like model with a calculated band mass of 0.33 free-electron masses binds it by roughly 0.15 eV. (+1/0) is shallow: no deeper state of its electron was found, and a hydrogen-like model with a calculated band mass of 0.33 free-electron masses binds it by roughly 0.037 eV. No negative state was found to be stable in the gap.", "Counting from the valence-band top, the study from r²SCAN's energies, in the same gap, has (+2/+1) shallow, about 0.15 eV from the conduction-band bottom by a hydrogen-like model; (+1/0) shallow, about 0.037 eV from the conduction-band bottom by a hydrogen-like model.", "At a charge of +2, it has 5 O at 1.99 to 2.33 Å.", "In HSE06 some of the charge is in a band at a charge of +1, so that state is left out.", "No run was made at a negative charge, since the search stops where PBEsol shows no level of the defect's own for more electrons, so such a state isn't ruled out.", "These further numbers aren't settled. A state at a charge of +1 isn't counted, since some of the charge is in a band. If it is counted, then by HSE06's own states, at +2 and +1, (+2/+1) lies 0.18 eV inside the conduction band. The energy of so spread an electron depends on the cell. At its one k-point, the perfect crystal's lowest empty level lies 0.66 eV above the conduction-band bottom, and the electron gains up to 0.11 eV by exchange with itself.", "A shallow level's depth isn't the hybrid's own, since the model takes its mass and permittivity from the study in r²SCAN. HSE06 often makes so wide a gap too narrow, by a few tenths of an eV or, in the widest, by over 2 eV, so levels may lie further from one edge or both than is given, and one just inside the true gap may be missed."], "on_the_method": {"known_error": "This sort of defect wasn't checked systematically, but donors' levels deeper than 0.1 eV were 0.3 eV from measured ones on average, and anion vacancies' 0.5 eV."}}, "run_times": {"this_property": ["Our DFT code, r²SCAN single point (24 atoms, 36 k-points): 10 s on 4 vCPUs (Intel Xeon).", "Our DFT code, HSE06 single point with band energies (24 atoms, 30 k-points, bands at 2 k-points): 93 s on 16 vCPUs (Intel Xeon).", "Our DFT code, r²SCAN single point with band energies (24 atoms, 64 k-points, bands at 4 k-points): 21 s on 4 vCPUs (Intel Xeon).", "Our DFT code, r²SCAN DFPT Γ-point phonons, permittivity and Born charges with their ground state (24 atoms, 36 k-points, further k-points of its own for the field's response): 65 s on 16 vCPUs (AMD EPYC).", "pydefect, finite-size charge corrections, 7 runs: 2 to 4 s each on 4 vCPUs, summing to 23 s.", "Its runs, timed or not, include those on the perfect crystal, and the semilocal search for the defect's structures."]}}